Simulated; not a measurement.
{"formula": "Ir2Ga5", "space_group": "C2/c", "property": "electric field gradients and quadrupole couplings", "method": {"name": "r²SCAN", "program": "dft", "known_error": "These runs use's own PAW data, which differ from the ground state's."}, "notes": ["The gradients are for atoms at rest. Vzz is the tensor's principal value of largest size. A coupling is the size of eQVzz/h, for the isotope's tabulated quadrupole moment Q (Stone, IAEA, INDC(NDS)-0833, 2021). A site's number counts its element's sites in the structure's order.", "Spin–orbit coupling is left out, which can move the gradients at and beside Ir. In our tests it moved some heavy elements' by next to nothing, and Bi's in Bi₂Se₃ by over half."], "caution": "Some of these results are doubtful; see the notes after them.", "values": {"sites": {"Ir": {"Vzz_1e21_V_per_m2": -11.6, "asymmetry": 0.57, "Vzz_axis": "at 85° to its shortest bond (to Ga)", "isotope": "191Ir", "quadrupole_coupling_size_MHz": 229, "highest_NQR_line_MHz": 120}, "Ga1": {"Vzz_1e21_V_per_m2": -12.0, "asymmetry": 0.4, "isotope": "69Ga", "quadrupole_coupling_size_MHz": 49.8, "highest_NQR_line_MHz": 25.6}, "Ga2": {"Vzz_1e21_V_per_m2": -7.29, "asymmetry": 0.41, "isotope": "69Ga", "quadrupole_coupling_size_MHz": 30.2, "highest_NQR_line_MHz": 15.5}, "Ga3": {"Vzz_1e21_V_per_m2": 17.6, "asymmetry": 0.62, "isotope": "69Ga", "quadrupole_coupling_size_MHz": 73.0, "highest_NQR_line_MHz": 38.8}}}, "structure": {"cell": {"a": 13.123, "b": 4.775, "c": 7.463, "beta": 104.12}, "sites": [["Ir", "8f", 0.1089, 0.1519, 0.071], ["Ga", "4e", 0, 0.8465, 0.25], ["Ga", "8f", 0.0787, 0.3484, 0.4208], ["Ga", "8f", 0.2255, 0.0817, 0.842]], "relaxed_in": "r²SCAN", "starting_structure": "a calculated one from the Alexandria database"}, "ground_state": {"method": "r²SCAN", "program": "dft", "energy_above_hull_meV_per_atom": 23, "magnetic_order": "none"}, "notes_on_the_results": {"notes": ["By Löwdin's projections in the DFT code, Ir's d orbitals hold 8.11 electrons, and dxy + dx²−y² − (dxz + dyz)/2 − dz² is +0.01, with z along the axis of Vzz. These counts move charge from anions to cations, so they compare only between sites with like neighbours, and to about 0.03 electron. A positive imbalance makes Vzz more positive, but uneven p orbitals, which aren't counted, often outweigh it.", "The gradient at Ir is less sure than the known error says.", "At Ga1, Ga2 and Ga3, a coarser mesh of k-points may change the gradient by up to a quarter, or by 0.04 × 10²¹ V/m² where it is small."]}, "run_times": {"this_property": ["r²SCAN single point with electric field gradients (14 atoms, 972 k-points): 29 s on 16 vCPUs (Intel Xeon).", "r²SCAN single point with electric field gradients on a coarser k-mesh as a check (14 atoms, 432 k-points): 2.2 min on 4 vCPUs (Intel Xeon).", "r²SCAN single point (14 atoms, 432 k-points): 25 s on 16 vCPUs (AMD EPYC).", "Together these used 23 vCPU-minutes."]}}